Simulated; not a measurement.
{"material": "amorphous Hf₆₅Nb₃₅ oxide", "nominal_atomic_percent": {"Hf": 20.47, "Nb": 11.02, "O": 68.5}, "how_its_cells_were_made": "The learned potential PET-MAD-S 1.6 cooled 6 melts of about 100 atoms (starting temperature 4000 to 4500 K) at 89 to 98 K/ps, with its pressure corrected to DFT's, to 45% of their starting temperature, and then to 300 K in a few ps. VASP, in r²SCAN+rVV10 without spin, then relaxed each glass's atoms and volume at 0 K. Springs kept the hot anions from pairing. So fast a quench leaves more disorder than a real glass has, and the composition may really crystallise or unmix.", "cells": 6, "density": {"method": "The volume that VASP's r²SCAN+rVV10 gave after the learned potential's quench.", "known_error": "It was 4% from the measured density (root mean square) in 45 oxide glasses and dense films.", "g_per_cm3": 7.7}, "thermal_conductivity": {"method": "Calculated by the harmonic theory of Allen and Feldman, in r²SCAN+rVV10 without spin, by our plane-wave PAW DFT code. That relaxed each cell's atoms again at its volume, to 0.003 eV/Å, and found its force constants by perturbation theory, at 500 eV and Γ. They were interpolated to 4×4×4 wavevectors, with the long-ranged forces of the Born charges. A mode's diffusivity sums its couplings to the others by the heat flux, and we gave that sum's delta function a Gaussian's standard deviation of 1.1 to 1.2 meV, which is four spacings of the lower half of the modes. The modes have Bose–Einstein statistics, and the structure is frozen at every temperature. Anharmonicity, the long free paths of sound waves, any electrons' heat and a film's interfaces are left out.", "known_error": "It usually reads low, and it failed its check on films. For about 55 bulk oxide glasses at room temperature, it gave a median 0.8 of the measured value, and 0.65 to 1.1 for eight in ten. About a quarter of those were measured as diffusivities, which we multiplied by our own heat capacities. For 19 oxide and nitride films the median was 0.8 too, but that range was 0.5 to 1.6, and it predicted the changes between one laboratory's films no better than assuming none. In–Zn and In–Ga–Zn oxides read 0.45 to 0.75, and no oxide of Hf or Zr could be checked. Other temperatures are nearly unchecked, and the cold values can be much lower still, as Si₃N₄'s was at 100 K.", "numerical_tests": "In tests on three to fourteen oxide cells each, other k-points, a higher cutoff or HSE06 moved the value at 300 K by under 2%. Twice the atoms moved Al₂O₃'s by 2%, and SiO₂'s by −1 ± 8%. VASP's force constants, with our own sum, agreed within 3% in two cells.", "cautions": ["Some of these results are doubtful; see the notes after them."], "at_300_k_w_per_m_k": 0.839, "its_standard_error_over_the_cells": 0.02, "by_cell_at_300_k_w_per_m_k": {"1": 0.855, "2": 0.787, "3": 0.856, "4": 0.891, "5": 0.874, "6": 0.774}, "thermal_diffusivity_at_300_k_mm2_per_s": 0.338, "by_temperature_w_per_m_k": {"100 K": 0.401, "150 K": 0.56, "200 K": 0.683, "250 K": 0.773, "300 K": 0.839, "400 K": 0.924, "500 K": 0.972, "600 K": 1.0}, "notes_on_the_results": {"cautions": ["In cells 2 and 6, some interpolated modes away from Γ are imaginary, and are left out."]}}, "minimum_thermal_conductivity": {"method": "Cahill and Pohl's formula, for comparison, with the speeds of sound from Voigt's averages of VASP's r²SCAN+rVV10 elastic constants. For those a learned potential proposed how the ions follow a strain.", "known_error": "For about 75 oxides and nitrides, the value at 300 K was a median 1.0 times the measured one, and 0.7 to 1.6 for eight in ten. Such cells' Young's moduli average about a fifth under the measured ones, so the speeds are probably a tenth low.", "longitudinal_and_transverse_speeds_km_per_s": [4.9, 2.55], "at_300_k_w_per_m_k": 0.93, "at_high_temperature_w_per_m_k": 1.0}, "thermodynamics": {"method": "Our harmonic sums over the same r²SCAN+rVV10 modes of our DFT code, at constant volume.", "known_error": "They weren't checked against measurements. They leave out anharmonicity, expansion, the glass transition and the configurational entropy.", "heat_capacity_j_per_g_k": {"100 K": 0.133, "150 K": 0.2, "200 K": 0.253, "250 K": 0.293, "300 K": 0.323, "400 K": 0.361, "500 K": 0.383, "600 K": 0.396}, "vibrational_entropy_at_300_k_j_per_k_and_mole_of_atoms": 19.6, "zero_point_energy_mev_per_atom": 69.7}, "vibrations": {"method": "Our sums over the same harmonic r²SCAN+rVV10 modes and Allen–Feldman diffusivities of our DFT code, with the cells pooled. A participation ratio is 1 where all atoms share a mode's energy equally.", "known_error": "They weren't checked against measurements. In four cells of various glasses, VASP's wavenumbers agreed within about 5 cm⁻¹ (root mean square). So small a cell describes the lowest band poorly, and overstates a localised mode's participation ratio.", "columns": ["per cent of the modes", "their mean diffusivity in mm²/s", "per cent of the conductivity at 300 K", "their mean participation ratio at Γ", "per cent of the infrared intensity at Γ, by the Born charges of every cell"], "by_wavenumber_per_cm": {"0 to 50": [1.7, 0.847, 5.7, 0.2, 0.2], "50 to 100": [7.4, 0.48, 13.9, 0.24, 0.7], "100 to 150": [9.4, 0.386, 13.9, 0.28, 1.6], "150 to 200": [8.9, 0.332, 11.0, 0.35, 3.3], "200 to 250": [8.4, 0.281, 8.5, 0.39, 6.4], "250 to 300": [8.0, 0.286, 7.8, 0.38, 8.8], "300 to 350": [7.0, 0.297, 6.7, 0.37, 11.7], "350 to 400": [6.9, 0.308, 6.4, 0.36, 11.0], "400 to 450": [6.9, 0.306, 5.9, 0.34, 10.4], "450 to 500": [6.6, 0.285, 4.9, 0.31, 10.1], "500 to 550": [5.8, 0.272, 3.8, 0.29, 7.8], "550 to 600": [5.2, 0.285, 3.3, 0.26, 8.3], "600 to 650": [4.6, 0.311, 2.8, 0.27, 7.2], "650 to 700": [3.3, 0.314, 1.8, 0.25, 3.5], "700 to 750": [2.8, 0.341, 1.5, 0.27, 2.5], "750 to 800": [2.8, 0.295, 1.1, 0.22, 2.1], "800 to 850": [2.4, 0.212, 0.6, 0.16, 1.9], "850 to 900": [1.2, 0.131, 0.2, 0.1, 1.2], "900 to 950": [0.8, 0.081, 0.1, 0.05, 1.1], "950 to 1000": [0.1, 0.325, 0.0, 0.04, 0.2]}}, "dielectric_response": {"method": "Perturbation theory in r²SCAN+rVV10 by our DFT code, on a shifted 2×2×2 mesh, with the ions' part from the harmonic modes at Γ. One soft mode can dominate that part in a cell, so these are medians over every cell.", "known_error": "These weren't themselves checked against measurements. In 356 oxide cells both constants were a median 2% above those of a method in VASP, whose static constant erred by about 25% against measured oxides. That one was 1.6 to 1.8 times too high for five of nine films with much La or Zr, and only 0.4 to 0.6 of the four highest measured constants, those of Nb₂O₅, SrTa₂O₆, LaLuO₃ and a bismuth borate.", "electronic_dielectric_constant": 4.74, "static_dielectric_constant": 22.2, "mean_born_charges_e": {"Hf": 5.25, "Nb": 5.9, "O": -2.52}}, "run_times": ["r²SCAN+rVV10 relaxation, perturbation theory with a field and Allen–Feldman sums in our DFT code, 6 runs (98 to 102 atoms): 731 to 961 s each on 16 vCPUs (AMD EPYC)."]}